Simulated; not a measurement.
{"formula": "Ba3VO5", "space_group": "P4/ncc", "property": "a calculation that gave no result", "of": {"calculation": "magnetocrystalline anisotropy", "settings": {"functional": "r2SCAN", "self-consistent": false}}, "method": {"name": "magnetocrystalline anisotropy, for the crystal as relaxed in r²SCAN+U (U = 1 eV on V)", "program": "dft"}, "notes": ["The remaining notes are on the crystal's structure and ground state.", "r²SCAN+U can choose the wrong magnetic order, or give one to a crystal that really has none.", "A U can give moments to a compound with one d electron that really has none, as it does the metal SrVO₃, and VO₂, whose ions really pair."], "caution": "The crystal's structure or ground state is in some doubt; see the notes after the results.", "structure": {"origin_choice": 2, "cell": {"a": 7.287, "c": 11.93}, "sites": [["Ba", "4c", 0.25, 0.25, -0.0037], ["Ba", "8f", 0.0685, 0.9315, 0.25], ["V", "4b", 0.75, 0.25, 0], ["O", "4c", 0.25, 0.25, 0.2778], ["O", "16g", 0.0992, 0.6327, 0.4056]], "relaxed_in": "r²SCAN+U (U = 1 eV on V)", "starting_structure": "a guess, made by putting other elements into another crystal's structure, and relaxing or resizing it with learned potentials"}, "ground_state": {"method": "r²SCAN+U", "program": "dft", "energy_above_hull_meV_per_atom": 0, "magnetic_order": "antiferromagnetic", "kind_of_order_is_decided_in_this_method": false}, "notes_on_the_results": {"notes": ["The anisotropy is not settled, since the spins' response to spin–orbit coupling could not be solved in second variation. Self-consistent runs, which don't need that response, weren't made.", "The remaining notes are on the crystal's structure and ground state.", "The magnetic order is undecided, since the lowest states are too close to rank with confidence.", "The gap depends on the order: in r²SCAN+U and on the same k-points, another state, with a net moment of 0.5 μB per formula unit, has a gap that is 0.08 eV narrower."]}, "run_times": {"this_calculation": ["r²SCAN single point with force-theorem magnetic anisotropy, stopped by an error (36 atoms, 18 k-points, spin-polarised): 74 s on 16 vCPUs (AMD EPYC).", "r²SCAN single point, 2 runs (36 atoms, spin-polarised): 35 s (18 k-points) and 39 s (32 k-points) on 16 vCPUs (AMD EPYC).", "pymatgen, Ewald sums of magnetic dipoles: 1 s on 4 vCPUs (AMD EPYC).", "Together these used 40 vCPU-minutes."]}}